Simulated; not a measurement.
{"formula": "SrCaCuAl", "space_group": "R3m", "property": "magnetic ground state among collinear orders", "method": {"name": "r²SCAN+rVV10", "program": "dft", "known_error": "On metals with no moment on V to Ni or in an f shell in our tests, it told rightly whether a magnet has a net moment or is an antiferromagnet in 4 of 7, gave moments to 7 of 18 that have no magnetic order, and made weak magnets' moments several times too large. Its competing phases and elements may have used any of our builds. Put on one zero, their energies agreed within 0.13 meV per atom in nine of ten, but about one magnetic run in fifty ended in another state."}, "notes": ["The polarisation is averaged over about 0.1 eV.", "This is the lowest state found from two collinear starts."], "caution": "Some of these results are doubtful; see the notes after them.", "values": {"magnetic_order": "ferromagnetic", "kind_of_order_is_decided_in_this_method": false, "net_moment_μB_per_formula_unit": 0.27, "magnetisation_T": 0.026, "spin_polarisation_at_fermi_level_percent": 17}, "structure": {"cell": {"a": 4.339, "c": 22.881}, "sites": [["Sr", "3a", 0, 0, 0], ["Ca", "3a", 0, 0, 0.1757], ["Cu", "3a", 0, 0, 0.4276], ["Al", "3a", 0, 0, 0.7606]], "relaxed_in": "r²SCAN+rVV10", "starting_structure": "a calculated one from the Alexandria database"}, "ground_state": {"method": "r²SCAN+rVV10", "program": "dft", "energy_above_hull_meV_per_atom": 80}, "notes_on_the_results": {"notes": ["The magnetic order is undecided, since no order with opposed spins was tried. The values are for parallel spins. The moment lies between the atoms. DFT often gives a metal weak moments that the real one lacks, so this one's may not be real."]}}